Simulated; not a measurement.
{"step": "NiI* → Ni* + I*", "face": "NiAl(110)", "about": "Part of a network of reactions for the thermal atomic layer deposition of NiAl on itself. The slab was cut from the crystal at rev-vdW-DF2's lattice (a = 2.881 Å), and is 6.2 Å thick, with its lowest 50% of atoms held and Al and Ni outermost. In rev-vdW-DF2 it had the lowest surface energy of 8 endings of 5 low-index faces that aren't polar, each in its smallest cell, at chemical potentials midway between those of the film's equilibria with its two neighbouring solids. In rev-vdW-DF2's tests of this slab with Cl, CO and an adatom, a finer k-mesh than the energies' moved an energy of adsorption by up to 0.02 eV (1.2%), a wider cell (where the site was the same) by 0.01 eV (1.1%), and more held layers by 0.04 eV (2.9%), where the percentages are of those energies' mean size.", "method": "Plane-wave PAW DFT in our DFT code. rev-vdW-DF2 made the structures and vibrations, from starts that learned potentials proposed, and r²SCAN+rVV10, optB88-vdW and RPBE are single points on those structures. optB88-vdW is close kin to rev-vdW-DF2, so their agreement shows little, and RPBE has no dispersion, so it binds large fragments too weakly. A star marks what is adsorbed. Each fragment is alone in its cell on a clean face, where a film that grows is crowded and rough. Energies are electronic, with no zero-point energy unless they say so. The slab is Al32Ni32, with its lowest 32 atoms held, in a cell of 0.94 nm² by 22.5 Å, with a dipole correction. Its k-mesh is 2×2 shifted for structures and 3×3 for energies, which are extrapolated from a Gaussian smearing of 0.2 eV. Each energy had a search for lower electronic states. rev-vdW-DF2's also tested for a magnet, and the other methods have spin only where it found one. Wavenumbers are with the slab held still, so by the reduced mass the stretch of a bond to one of its atoms is too low, by up to about half where that atom is much the lighter. Reactants and products are each at their lowest found, and apart, from runs that aren't among those timed here. Atoms count as bonded within 1.22 times the sum of their covalent radii plus 0.1 Å, and hollows of different stacking aren't told apart.", "search": "The learned potential PET-MAD began 18 scans and 40 guesses with the bonds half made, and refined the lowest, which it also tried at 24 other places. Another learned potential climbed from 32 copies of the lowest tops. DFT tried 3 of the lowest paths, and a lower one may exist. Moves between sites and conformers are taken to be faster than the step. One calculator jumped between all these structures, which is the likely cause of any warning on its trajectory's energy.", "known_errors": ["Against 15 barriers of small molecules on Ru, Rh, Ir and NiAl, derived from measurements (three are those of functionals that match molecular beams, one of them RPBE), the mean absolute error was 0.41 eV (46% of the mean size) in rev-vdW-DF2, 0.50 (55%) in r²SCAN+rVV10, 0.35 (39%) in optB88-vdW and 0.16 (18%) in RPBE. On average rev-vdW-DF2 put the 7 from the gas 0.56 eV (77%) too low, the 5 splittings on the surface 0.29 eV (31%) too low and the 3 recombinations 0.28 eV (22%) too high. In rev-vdW-DF2, 29 differences between them of over 0.2 eV (0.87 on average) were 58% off, and 86% had the right sign. So rev-vdW-DF2 missed our pass mark (0.2 eV and 25%, with differences under 50% off and 85% right in sign). RPBE met it. Trends between faces are barely tested. No measured case had a halogen, a precursor or a large ligand, or was on Mo or a silicide.", "In all 26 whole reactions that were checked against tabulated enthalpies (of metal halides, carbonyls and RuO₄), all four methods put the way from the gaseous precursor to the film too far uphill, by a mean 1.6 to 1.9 eV a molecule (47% to 57% of the mean size). Their spread doesn't show this error, and how it's shared among the steps is unknown.", "A random 162 steps were searched again on PET-MAD alone, about three times as hard and from another seed. In rev-vdW-DF2 its top was over 0.1 eV lower (about 14% of a typical barrier) in 24, and that much higher in 11. Only 10 of the lower ones were converged saddles that lead to the products, and those were at most 0.5 eV lower.", "As a test of the program alone, VASP made r²SCAN+rVV10 single points on the same structures for 1099 steps of smaller fragments without spin. Its barriers differed from our DFT code's by a mean 0.004 eV (0.6% of their mean size), and by at most 0.03."], "outcome": "The top is a saddle that was converged on DFT's forces, with a negative curvature along its mode. DFT relaxations from its two sides gave the structures before and after it. Those could stop at 0.05 eV/Å, so either may be a shelf and no true minimum.", "top_above_the_reactants_eV": {"rev-vdW-DF2": 0.41, "r²SCAN+rVV10": 0.47, "optB88-vdW": 0.43, "RPBE": 0.44, "range": "0.06 eV, 14% of their mean size (0.06 eV without RPBE)"}, "reaction_energy_eV": {"rev-vdW-DF2": 0.18, "r²SCAN+rVV10": 0.16, "optB88-vdW": 0.23, "RPBE": 0.25, "range": "0.09 eV, 44% of their mean size (0.07 eV without RPBE)", "signs": "agree"}, "rates": {"about": "By transition-state theory, at kT/h over the highest in free energy of the top and the two sides, with no tunnelling, diffusion or count of equivalent paths. Where two fragments meet, a constant is per site, and is to be multiplied by both coverages. The adsorbate's atoms vibrate harmonically on a rigid slab, with imaginary modes and those under 50 cm⁻¹ raised to that, which understates the entropy of what is loosely bound.", "°C": [200, 300, 400], "forward": {"rev-vdW-DF2_zero_point_change_to_the_top_eV": -0.01, "rev-vdW-DF2_prefactor_over_the_top_at_300_°C_per_s": "2.2e+12", "log10_rate_constant_per_s": {"rev-vdW-DF2": [8.1, 8.8, 9.4], "r²SCAN+rVV10": [7.4, 8.3, 8.9], "optB88-vdW": [7.9, 8.7, 9.2], "RPBE": [7.7, 8.5, 9.1], "range": [0.7, 0.5, 0.5], "range_without_RPBE": [0.7, 0.5, 0.5]}}, "backward": {"rev-vdW-DF2_zero_point_change_to_the_top_eV": 0.0, "rev-vdW-DF2_prefactor_over_the_top_at_300_°C_per_s": "1.8e+12", "log10_rate_constant_per_s": {"rev-vdW-DF2": [9.8, 10.2, 10.5], "r²SCAN+rVV10": [9.0, 9.6, 10.0], "optB88-vdW": [10.2, 10.6, 10.8], "RPBE": [10.3, 10.6, 10.9], "range": [1.3, 1.0, 0.9], "range_without_RPBE": [1.2, 1.0, 0.8]}}}, "in_rev-vdW-DF2": {"apart": {"NiI*": "Ni to 2 Al and 1 Ni; I to 1 Ni", "Ni*": "Ni to 2 Al and 2 Ni", "I*": "I to 2 Al and 2 Ni"}, "along_the_path": {"before": {"eV_against_the_top_on_the_structures_mesh": -0.39, "parting_Ni1–I2_Å": 2.49, "bonded": "Ni to 2 Al and 2 Ni; I to 1 Al and 1 Ni"}, "top": {"eV_against_the_top_on_the_structures_mesh": 0.0, "parting_Ni1–I2_Å": 4.29, "bonded": "Ni to 2 Al and 2 Ni; I to 2 Al and 1 Ni"}, "after": {"eV_against_the_top_on_the_structures_mesh": 0.0, "parting_Ni1–I2_Å": 4.55, "bonded": "Ni to 2 Al and 2 Ni; I to 2 Al and 1 Ni"}}, "at_the_top": {"bonds_to_the_slab_Å": {"Ni1–Ni(s)": [2.3, 2.31], "Ni1–Al(s)": [2.45, 2.45], "I2–Ni(s)": [2.66], "I2–Al(s)": [2.85, 3.11]}, "bader_charge_e": -1.09, "bader_charges_e": {"Ni1": -0.61, "I2": -0.47}, "work_function_eV": {"clean": 4.89, "with_it": 4.66}, "d_band_centre_of_the_bonded_atoms_when_clean_eV": -1.53, "largest_move_of_a_slab_atom_Å": 0.22, "wavenumbers_cm-1": "11i 43 101 106 142 192", "structure_Å": "Ni1 0.00 0.00 1.45; I2 1.57 3.90 2.33; Al(s) 1.64 -1.15 0.04; Al(s) -1.64 1.16 0.05; Ni(s) -0.95 -1.35 -0.16; Ni(s) 0.94 1.31 -0.20; Al(s) -0.05 3.58 0.00; Al(s) 1.66 5.94 -0.02; Ni(s) 2.55 3.56 -0.12"}}, "run_times": ["a search for a fragment's poses with the learned potential PET-MAD (66 atoms): 69 s on 16 vCPUs (AMD EPYC).", "a search for a step's saddles with the learned potential PET-MAD (66 atoms): 433 s on 16 vCPUs (AMD EPYC).", "rev-vdW-DF2 search for a saddle and its ends in our DFT code, with the learned potential PET-MAD choosing the steps (66 atoms): 862 s on 16 vCPUs (AMD EPYC).", "rev-vdW-DF2 relaxation of a slab in our DFT code (64 atoms): 23 s on 16 vCPUs (AMD EPYC).", "rev-vdW-DF2 single point on a slab in our DFT code, with a search for lower electronic states, 3 runs (64 to 66 atoms): 11 to 266 s each on 16 vCPUs (AMD EPYC).", "r²SCAN+rVV10 single point on a slab in our DFT code, with a search for lower electronic states, 2 runs (64 to 66 atoms): 71 to 98 s each on 16 vCPUs (AMD EPYC).", "optB88-vdW single point on a slab in our DFT code, with a search for lower electronic states, 2 runs (64 to 66 atoms): 18 to 29 s each on 16 vCPUs (AMD EPYC).", "RPBE single point on a slab in our DFT code, with a search for lower electronic states, 2 runs (64 to 66 atoms): 17 to 28 s each on 16 vCPUs (AMD EPYC).", "searches for saddles and their ends with a learned potential, and not DFT (66 atoms): 15 s on one shared H100.", "rev-vdW-DF2 force constants of an adsorbate by finite differences in our DFT code (66 atoms): 137 s on 16 vCPUs (AMD EPYC)."]}